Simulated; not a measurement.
{"formula": "Ag2AlBS4", "space_group": "I-4", "property": "self-trapping of a carrier as a small polaron", "of": {"carrier": "electron"}, "method": {"name": "r²SCAN supercell at one k-point, searched from several distortions in PBEsol, with the carrier's self-interaction avoided by taking its energy from an orbital of the distorted, neutral cell and its forces from a run with a twentieth of it, and corrected for the cell's size", "program": "VASP 6.6.1, with our DFT code for the permittivities, and pydefect 0.10.1 for the correction", "known_error": "In 34 cases in oxides and halides, of which only three were free holes, it agreed with measurement on whether a carrier traps itself."}, "notes": ["A starting distortion around a single atom was calculated for Ag and B, and for no other element.", "Only a few of the crystal's bonds and sites were distorted, so a trap elsewhere isn't ruled out.", "The remaining notes are on the crystal's structure and ground state.", "r²SCAN puts Cu's and Ag's filled d levels too high, so such a compound's gap is typically 0.6 to 1.1 eV too narrow, and can close."], "structure": {"cell": {"a": 5.59, "c": 9.546}, "sites": [["Ag", "2a", 0, 0, 0], ["Ag", "2c", 0, 0.5, 0.25], ["Al", "2b", 0, 0, 0.5], ["B", "2d", 0, 0.5, 0.75], ["S", "8g", 0.1821, 0.2784, 0.6353]], "relaxed_in": "r²SCAN", "starting_structure": "a calculated one from the Alexandria database"}, "values": {"trapping_energy_eV": 0.0}, "ground_state": {"method": "r²SCAN", "program": "our DFT code", "energy_above_hull_meV_per_atom": 28, "magnetic_order": "none"}, "notes_on_the_results": {"notes": ["The supercell has 48 atoms, and its images lie 10.0 Å apart. In that cell, at one mean-value k-point, away from Γ, VASP relaxed four starting distortions with PBEsol, in which none bound the electron, and then the likeliest of them with r²SCAN. In r²SCAN, at that k-point, the undistorted cell's lowest empty orbital is 46% on Ag, 30% on S and 20% on B, counting only what lies within spheres about the atoms, which would miss much of it if it is s-like.", "No self-trapped electron was found. Held on a single Ag (one with 4 S neighbours), it costs 0.17 eV more than a free electron at the conduction-band bottom, and is on the verge of spreading out. So the trapping energy is given as 0. A large polaron, wider than the cell, isn't ruled out."]}, "run_times": {"this_property": ["Our DFT code, r²SCAN single point (8 atoms, 4×4×4 k-mesh): 12 s on 4 vCPUs (AMD EPYC 7R43).", "Our DFT code, r²SCAN DFPT Γ-point phonons, permittivity and Born charges with their ground state (8 atoms, 5×5×5 k-mesh, further k-points of its own for the field's response): 19 s on 16 vCPUs (AMD EPYC).", "pydefect, finite-size charge corrections: 5 s on 4 vCPUs (AMD EPYC)."]}}